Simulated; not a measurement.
{"formula": "Al5C3N", "space_group": "P6_3/mmc", "property": "point defect", "of": {"defect": "interstitial C"}, "method": {"name": "HSE06 supercell at one k-point, with the atoms held where r²SCAN left them after a search in PBEsol, and corrected for its size", "program": "VASP 6.6.1, with our DFT code for the band gap and the permittivities, and pydefect 0.10.1 for the correction", "known_error": "This sort of defect wasn't checked systematically, but donors' levels deeper than 0.1 eV were 0.3 eV from measured ones on average, and anion vacancies' 0.5 eV."}, "notes": ["Charges from +4 to −2 were calculated, in a supercell of 126 atoms whose images lie 8.8 Å apart. There, at one mean-value k-point, away from Γ, VASP relaxed 38 defect structures with PBEsol, and then, with r²SCAN, the best at each charge that the defect held. A relaxation stops, often at its first step in the second functional, once it is predicted to gain under 4 meV more in the first or 8 meV in the second, and that gain is counted. One that runs out of steps may have up to 50 meV left. The size correction (after Kumagai and Oba) uses a static permittivity of 14 to 25 by axis.", "Each charge's spin was chosen in PBEsol, at a k-point that splits degenerate levels, so a higher one may be the true one. Only its likeliest places were calculated, so a lower one may have been missed. Only the nearest neighbours are listed, so longer bonds may be left out.", "The remaining notes are on the crystal's structure and ground state.", "A measured crystal that otherwise matches it is reported with a distortion to a lower symmetry, which the calculated one lacks.", "The gap in r²SCAN is typically 20 to 30% too narrow, by our tests."], "caution": "Some of these results are doubtful; see the notes after them.", "structure": {"cell": {"a": 3.328, "c": 20.806}, "sites": [["Al", "2c", "1/3", "2/3", 0.25], ["Al", "4e", 0, 0, 0.1541], ["Al", "4f", "1/3", "2/3", 0.0479], ["C", "2a", 0, 0, 0], ["C", "4f", "1/3", "2/3", 0.14], ["N", "2b", 0, 0, 0.25]], "relaxed_in": "r²SCAN", "starting_structure": "a measured one from the Crystallography Open Database"}, "values": {"host_band_gap_eV": 2.32, "stable_charges": null, "transition_levels": [{"charges": "+4/+1", "above_valence_band_eV": null, "below_conduction_band_eV": null}, {"charges": "+1/0", "above_valence_band_eV": 0.85, "below_conduction_band_eV": 1.46}, {"charges": "0/-1", "above_valence_band_eV": 1.48, "below_conduction_band_eV": 0.84}, {"charges": "-1/-2", "above_valence_band_eV": 1.6, "below_conduction_band_eV": 0.72}]}, "ground_state": {"method": "r²SCAN", "program": "our DFT code", "energy_above_hull_meV_per_atom": 47, "magnetic_order": "none"}, "notes_on_the_results": {"notes": ["VASP then ran HSE06 on seven of the defect's structures and on the perfect cell, with the atoms held. Those are the states that were stable in r²SCAN or might become so, and the hybrid hasn't tested any other charge. The valence-band top is the perfect cell's highest level, moved by r²SCAN's step from its k-point to the true top, and the gap of 2.3 eV is HSE06's by our DFT code.", "The study in r²SCAN has these doubts. The closed shell at a charge of +2 came out unstable beside a stable open one, from whose structure it wasn't started. So a lower form or spin of it may have been missed, and its energy and levels aren't settled. That charge may be the lowest in mid-gap, so the energy there isn't settled. The hybrid ran only on its structures, so a level beside a charge of +2 isn't settled here either.", "As the Fermi level rises through the gap, the defect's charge seems to go from +4 to +1, then 0, then −1, then −2. (+4/+1) isn't settled, and came out 0.69 eV above the valence-band top and 1.63 eV below the conduction-band bottom. It takes more than one electron at once, but there the charge +3 lies 0.02 eV higher and +2 lies 0.02 eV higher, so near that a negative U isn't shown. (+1/0) lies 0.85 eV above the valence-band top and 1.46 eV below the conduction-band bottom. (0/−1) lies 1.48 eV above the valence-band top and 0.84 eV below the conduction-band bottom. (−1/−2) lies 1.60 eV above the valence-band top and 0.72 eV below the conduction-band bottom.", "Counting from the valence-band top, the study from r²SCAN's energies, in the same gap, has (+4/+1) at 0.64 eV; (+1/0) at 1.07 eV; (0/−1) at 1.59 eV; (−1/−2) at 1.68 eV. Not all of that study's levels are settled.", "At a charge of +1, with one unpaired electron and 52% of the atoms' spin on two C, it has 1 C at 1.33 Å. At a charge of 0, it has 1 C at 1.38 Å. At a charge of +4, it has 3 C at 1.51 to 1.54 Å. At a charge of −1, with one unpaired electron and 57% of the atoms' spin on two C, it has 1 C at 1.46 Å, and one C atom has moved 0.7 Å away from it. At a charge of −2, it has 1 C at 1.59 Å and 1 Al at 1.93 Å, and one C atom has moved 0.8 Å away from it.", "At a charge of +1, HSE06 leaves a force of 1.0 eV/Å, net of any in the perfect cell, on an atom, so that state might gain up to some tenths of an eV by relaxing.", "The charge −1 is stable by only 0.06 eV, which is within this method's error, so it may not be stable at all.", "The remaining notes are on the crystal's structure and ground state.", "The crystal's relaxation began in space group P6_3mc with 18 atoms in the primitive cell, and ended within 0.03 Å of the higher symmetry of space group P6_3/mmc."]}, "run_times": {"this_property": ["Our DFT code, r²SCAN single point (18 atoms, 98 k-points): 6 s on 4 vCPUs (AMD EPYC).", "Our DFT code, HSE06 single point with band energies (18 atoms, 98 k-points, bands at 1 k-point): 44 s on 16 vCPUs (AMD EPYC).", "Our DFT code, r²SCAN single point with band energies (18 atoms, 162 k-points, bands at 4 k-points): 10 s on 4 vCPUs (AMD EPYC).", "Our DFT code, r²SCAN DFPT Γ-point phonons, permittivity and Born charges with their ground state (18 atoms, 128 k-points, further k-points of its own for the field's response): 25 s on 16 vCPUs (AMD EPYC).", "pydefect, finite-size charge corrections, 42 runs: 2 to 3 s each on 4 vCPUs (Intel Xeon), summing to 85 s.", "Its runs, timed or not, include those on the perfect crystal, and the semilocal search for the defect's structures."]}}